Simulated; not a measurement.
{"formula": "Y4CoNi3", "space_group": "Pmm2", "property": "plasma frequency and Fermi velocity", "method": {"name": "r²SCAN", "program": "The DFT code and BoltzTraP2 26.3.1", "known_error": "In our tests on 28 metals, its plasma frequencies missed the measured ones by 13% in the median and were mostly too high, most of all in the magnets Fe and FeSn, at 1.7 and 2.6 times the measured."}, "notes": ["BoltzTraP2 interpolated the bands from 306 irreducible k-points. The sums over the Fermi surface are at 300 K, without spin–orbit coupling. The plasma frequency is Drude's, unscreened. All electrons are taken to have one mean free path λ, which isn't calculated. Correlations that make electrons heavier are left out.", "These are the figures of the magnetic order that is given, and can change much with that order.", "The remaining notes are on the crystal's structure and ground state.", "r²SCAN puts the magnetic metals Cr, Fe and Co too low in energy beside many of their compounds, so one that has been made can seem unstable, most of all where that element is among its competing phases.", "r²SCAN can give a metal moments that are too large, or that the real one lacks, and can choose the wrong order."], "structure": {"cell": {"a": 3.838, "b": 3.944, "c": 10.788}, "sites": [["Y", "1a", 0, 0, 0], ["Y", "1b", 0, 0.5, 0.2755], ["Y", "1c", 0.5, 0, 0.4954], ["Y", "1d", 0.5, 0.5, 0.7811], ["Co", "1a", 0, 0, 0.6979], ["Ni", "1b", 0, 0.5, 0.5695], ["Ni", "1c", 0.5, 0, 0.2056], ["Ni", "1d", 0.5, 0.5, 0.0724]], "relaxed_in": "r²SCAN", "starting_structure": "a calculated one from the Alexandria database"}, "values": {"plasma_frequency_eV": 2.74, "rms_fermi_velocity_1e5_m_per_s": 2.79, "resistivity_times_mean_free_path_1e-16_ohm_m2": 20.7, "lowest_plasma_frequency_eV": 1.37, "highest_plasma_frequency_eV": 3.28, "resistivity_times_mean_free_path_along_best_axis_1e-16_ohm_m2": 14.6, "resistivity_times_mean_free_path_along_worst_axis_1e-16_ohm_m2": 54.5}, "ground_state": {"method": "r²SCAN", "program": "dft", "energy_above_hull_meV_per_atom": 28, "magnetic_order": "antiferromagnetic"}, "notes_on_the_results": {"notes": ["The plasma frequency is 3.28 eV along a, 3.14 along b and 1.37 along c, with a root mean square of 2.74. On their own k-mesh, these sums have 0.75 states per eV and atom at the Fermi level.", "The resistivity times λ is 14.6 × 10⁻¹⁶ Ω m² along a, 17.3 along b and 54.5 along c, with a harmonic mean of 20.7."]}, "run_times": {"this_property": ["r²SCAN single point with band energies, 5 runs (16 atoms, 308 k-points, spin-polarised): from 63 s (bands at 63 k-points) to 3.2 min (bands at 320 k-points) on 16 vCPUs (AMD EPYC), summing to 11 min.", "BoltzTraP2, band interpolation and Boltzmann transport, 3 runs (16 atoms): from 7 s (26 bands, 63 irreducible k-points) to 8 s (26 bands, 306 irreducible k-points) on 4 vCPUs (AMD EPYC), summing to 22 s.", "Together these used 2.8 vCPU-hours."]}}